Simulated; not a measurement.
{"formula": "Pd5AlP", "space_group": "P4/mmm", "property": "orbital make-up of the electronic states", "method": {"name": "r²SCAN, with Löwdin's projections of the states", "program": "our DFT code", "known_error": "In our tests on 61 crystals, our DFT code and VASP agreed within 0.05 eV on a centre and 1 point on a share nine times in ten, but another choice of orbitals often changes a share by 10 to 60% of itself, and typically moves a centre by 0.1 eV, or by 0.3 for an early metal's d and 0.7 for a metal's p."}, "notes": ["Our DFT code projects the states on free atoms' orbitals, made orthogonal by Löwdin's method, and our own script averages over energy, so counts and shares are approximate.", "A shell's centre is the mean energy of the middle 80% of its filled states, over all its element's atoms, and its marks are the means around their 10% and 90% points. Its count includes its share of the bonds, so a formally empty shell has one too.", "Energies are from the Fermi level, and states are counted down to −12 eV, or −17 for Al 3p and P 3p. A shell may have gaps between its marks, so its centre is a mean and needn't be a level. Weight in a distant band can pull a mark far out, and the centre too.", "Densities of states are of both spins, and are converged to about 5%, except beside narrow peaks and in dips. Those at the Fermi level are averaged over about 0.1 eV, so beside a steep edge they take in its tail.", "The rest of the states lies in shells that aren't named, such as most elements' outer s, or in no orbital, as between the atoms. Most metals' empty p shells aren't projected on, so their neighbours' counts and shares take in part of that weight."], "values": {"filled_shells": {"Pd 4d": {"electrons_per_atom": 9.2, "centre_eV": -3.46, "lower_mark_eV": -5.7, "upper_mark_eV": -1.6}, "Al 3p": {"electrons_per_atom": 2.0, "centre_eV": -4.11, "lower_mark_eV": -6.3, "upper_mark_eV": -1.3}, "P 3p": {"electrons_per_atom": 3.5, "centre_eV": -5.41, "lower_mark_eV": -7.2, "upper_mark_eV": -1.2}}, "states_at_the_fermi_level_per_eV_per_atom": 0.13, "mean_states_per_eV_per_atom_in_ranges_from_the_fermi_level": {"−1.5 to 0 eV": 0.53, "−0.3 to 0 eV": 0.12, "0 to 0.3 eV": 0.17, "0 to 1.5 eV": 0.35}, "shares_at_the_fermi_level_percent": {"Pd 4d": 51, "P 3p": 19, "Al 3p": 14, "the rest": 16}, "states_at_the_fermi_level_per_eV_per_atom_of_its_element": {"Pd 4d": 0.093, "Al 3p": 0.13, "P 3p": 0.18}}, "structure": {"cell": {"a": 3.896, "c": 6.759}, "sites": [["Pd", "1a", 0, 0, 0], ["Pd", "4i", 0, 0.5, 0.289], ["Al", "1c", 0.5, 0.5, 0], ["P", "1b", 0, 0, 0.5]], "relaxed_in": "r²SCAN", "starting_structure": "a calculated one, made by putting other elements into a structure from the Materials Project or the Crystallography Open Database and relaxing it with the learned potential PET-OMat"}, "ground_state": {"method": "r²SCAN", "program": "our DFT code", "energy_above_hull_meV_per_atom": 0, "magnetic_order": "none"}, "notes_on_the_results": {"notes": ["Within 1.5 eV of the Fermi level the density of states, per eV and atom and averaged over about 0.1 eV, is highest (1.14) at −1.25 eV. Within 1.5 eV of the Fermi level it is lowest (0.12) at −0.15 eV."]}, "run_times": {"this_property": ["Our DFT code, r²SCAN single point with density of states (7 atoms, 486 k-points, 2,890-point k-mesh for the density of states): 32 s on 4 vCPUs (AMD EPYC)."]}}